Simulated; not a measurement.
{"formula": "HgVCl3", "space_group": "P-1", "property": "plasma frequency and Fermi velocity", "method": {"name": "r²SCAN+U+rVV10 (U = 1 eV on V)", "program": "The DFT code and BoltzTraP2 26.3.1", "known_error": "In our tests on 28 metals, its plasma frequencies missed the measured ones by 13% in the median and were mostly too high, most of all in the magnets Fe and FeSn, at 1.7 and 2.6 times the measured."}, "notes": ["BoltzTraP2 interpolated the bands from 3140 irreducible k-points. The sums over the Fermi surface are at 300 K, without spin–orbit coupling. The plasma frequency is Drude's, unscreened. All electrons are taken to have one mean free path λ, which isn't calculated. Correlations that make electrons heavier are left out.", "These figures depend on the U, and this method can leave a real Mott insulator metallic.", "These are the figures of the magnetic order that is given, and can change much with that order.", "The remaining notes are on the crystal's structure and ground state.", "r²SCAN+U+rVV10 can choose the wrong magnetic order, or give one to a crystal that really has none.", "With a U, an order of the d orbitals can distort a crystal far more than it really does."], "caution": "Some of these results are doubtful; see the notes after them.", "values": {"plasma_frequency_eV": 2.35, "rms_fermi_velocity_1e5_m_per_s": 3.45, "resistivity_times_mean_free_path_1e-16_ohm_m2": 54.0, "lowest_plasma_frequency_eV": 0.31, "highest_plasma_frequency_eV": 4.01, "resistivity_times_mean_free_path_along_best_axis_1e-16_ohm_m2": 20.7, "resistivity_times_mean_free_path_along_worst_axis_1e-16_ohm_m2": 521, "spin_polarisation_of_current_percent": -30}, "structure": {"cell": {"a": 5.76, "b": 6.039, "c": 8.765, "alpha": 80.81, "beta": 75.48, "gamma": 62.71}, "sites": [["Hg", "2i", 0.2479, 0.0002, 0.0002], ["V", "2i", 0.3382, 0.3341, 0.4994], ["Cl", "2i", 0.0587, 0.663, 0.3348], ["Cl", "2i", 0.2925, 0.6272, 0.6759], ["Cl", "2i", 0.3797, 0.0178, 0.3496]], "relaxed_in": "r²SCAN+U+rVV10 (U = 1 eV on V)", "starting_structure": "a calculated one from the Alexandria database"}, "ground_state": {"method": "r²SCAN+U+rVV10", "program": "dft", "energy_above_hull_meV_per_atom": 89, "magnetic_order": "ferromagnetic", "kind_of_order_is_decided_in_this_method": false}, "notes_on_the_results": {"notes": ["The plasma frequency is 4.01 eV along a, 0.55 at 27° from [1−1−1] and 0.31 at 4° from [01−1], with a root mean square of 2.35.", "The resistivity times λ is 20.7 × 10⁻¹⁶ Ω m² at 6° from a, 185 at 28° from [1−1−1] and 521 at 7° from [01−1], with a harmonic mean of 54.0.", "The mean plasma frequency is 1.38 eV for the majority spin and 1.89 eV for the minority spin, which add in squares. In these sums the two spins have 0.44 and 0.02 states per eV and atom, with root-mean-square velocities of 2.08 and 12.9 × 10⁵ m/s. With one relaxation time, the current's spin polarisation is 30%, in favour of the minority spin.", "Its free electrons move almost only along one direction. Such a metal often opens a gap by a Peierls distortion, which needs a larger cell or less symmetry than the relaxation allows.", "The remaining notes are on the crystal's structure and ground state.", "The crystal's relaxation moved far from the starting structure.", "The crystal's relaxation began in space group R-3 with 10 atoms in the primitive cell, and didn't keep that symmetry.", "The magnetic order is undecided, since the lowest states are too close to rank with confidence.", "The crystal comes out as a metal with its U, which suits insulators: a U favours moments, and an order of charges or orbitals that would open a gap can be missed."]}, "run_times": {"this_property": ["r²SCAN+U+rVV10 single point with band energies, 12 runs (10 atoms, 432 k-points, spin-polarised): from 54 s (bands at 320 k-points) to 1.8 min (bands at 577 k-points) on 16 vCPUs (Intel Xeon), summing to 16 min.", "BoltzTraP2, band interpolation and Boltzmann transport, 4 runs (10 atoms, 4 bands): from 4 s (162 irreducible k-points) to 49 s (3,140 irreducible k-points) on 4 vCPUs (AMD EPYC), summing to 64 s.", "Together these used 4.3 vCPU-hours."]}}